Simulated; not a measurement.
{"formula": "AlSe", "space_group": "R3m", "property": "spin–orbit splittings at the band edges", "method": {"name": "r²SCAN with spin–orbit coupling", "program": "dft", "known_error": "In our tests on 11 semiconductors with no atom heavier than tellurium, r²SCAN's split-off energies were typically 5% under the measured ones (in Carrier and Wei, arXiv:cond-mat/0403409), while its gaps are usually too narrow, and its spin splittings have had only one test against measurement (Sakano et al., arXiv:1205.3005)."}, "notes": ["The bands, and so the gap, were made self-consistent with spin–orbit coupling, with no atom moved.", "Coordinates of k are in the reciprocal axes of the conventional cell.", "The remaining notes are on the crystal's structure and ground state.", "The gap in r²SCAN+rVV10 is typically 20 to 30% too narrow, by our tests."], "caution": "The crystal's structure or ground state is in some doubt; see the notes after the results.", "structure": {"cell": {"a": 3.747, "c": 24.663}, "sites": [["Al", "3a", 0, 0, 0], ["Al", "3a", 0, 0, 0.1045], ["Se", "3a", 0, 0, 0.2869], ["Se", "3a", 0, 0, 0.4843]], "relaxed_in": "r²SCAN+rVV10", "starting_structure": "a calculated one, made by putting other elements into a structure from the Materials Project or the Crystallography Open Database and relaxing it with the learned potential PET-OMat"}, "values": {"r²SCAN_gap_without_the_coupling_eV": 1.52, "r²SCAN_gap_with_the_coupling_eV": 1.5, "valence_top_at": "zone-boundary point k = (0, 0, 1.5)", "conduction_bottom_at": "zone-boundary point k = (0.5, 0, 0.5)", "valence_spin_splitting_meV": 0, "valence_spin_splitting_coefficient_α_eV_Å": "under 0.05", "conduction_spin_splitting_meV": 0, "conduction_spin_splitting_coefficient_α_eV_Å": "under 0.05"}, "ground_state": {"method": "r²SCAN+rVV10", "program": "dft", "energy_above_hull_meV_per_atom": 11, "magnetic_order": "none"}, "notes_on_the_results": {"notes": ["Without the coupling, neither edge is a threefold level that lies clear of the other bands, so no split-off energy is given.", "Spins at the valence edge: the band's two branches lie within 1 meV of each other. Near the zone-boundary point k = (0, 0, 1.5) they have no splitting that is linear in k, or one with a coefficient under 0.05 eV Å. The fit gives about 0.010, which is too small to be resolved here.", "Spins at the conduction edge: the band's two branches lie within 1 meV of each other. Near the zone-boundary point k = (0.5, 0, 0.5) they have no splitting that is linear in k, or one with a coefficient under 0.05 eV Å. The fit gives about 0.043, which is too small to be resolved here.", "The remaining notes are on the crystal's structure and ground state.", "Only estimates put some other structures of this formula higher, so one may still be lower. They rest on stored DFT results in the DFT code's r²SCAN, shifted by a fit to the scale of the DFT code's r²SCAN+rVV10. Only the shift depends on structures that a learned potential relaxed."]}, "run_times": {"this_property": ["r²SCAN single point, 2 runs (4 atoms): 5 s (100 k-points) and 7 s (400 k-points) on 4 vCPUs (AMD EPYC).", "r²SCAN single point with band energies, 2 runs (4 atoms, 100 k-points): 6 s (bands at 28 k-points) and 8 s (bands at 80 k-points) on 4 vCPUs (AMD EPYC).", "r²SCAN+SOC single point with band energies (4 atoms, 100 k-points, with a search for the band edges over many further k-points): 8 s on 16 vCPUs (AMD EPYC).", "Together these used 3.9 vCPU-minutes."]}}